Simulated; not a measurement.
{"formula": "Ba2YO3Br", "space_group": "P4/nmm", "property": "relaxed structure and formation energy", "method": {"name": "r²SCAN", "program": "dft", "known_error": "On oxides and halides in our tests, it missed measured formation enthalpies by 0.07 eV per atom and volumes by 1% on average. Its competing phases and elements may have used any of our builds. Put on one zero, their energies agreed within 0.13 meV per atom in nine of ten, but about one magnetic run in fifty ended in another state."}, "notes": ["A learned potential took the relaxation's first steps, and DFT finished it. No distortion of lower symmetry was looked for, except any that an order of spins or orbitals brings, so the crystal may be unstable against one.", "The hull is built from a list of measured and predicted phases of these elements, in the same method. Most of those were relaxed by a learned potential and then loosely by DFT, which in a few left the potential's cell as it was.", "In our tests the cohesive energies of 22 transition metals missed by 0.4 eV per atom on average, and a compound carries its elements' errors in proportion.", "A label such as Ba1 counts that element's sites, in the structure's order.", "Our list of phases has no other structure of this formula, so none was compared.", "The gap in r²SCAN is typically 20 to 30% too narrow, by our tests."], "values": {"formation_energy_eV_per_atom": -3.167, "energy_above_hull_meV_per_atom": 0, "cohesive_energy_eV_per_atom": 5.75, "band_gap_eV": 3.94, "gap_is_direct": true, "least_direct_gap_eV": 3.94, "density_g_per_cm3": 5.46, "volume_Å3_per_atom": 21.33, "magnetic_order": "none", "dimensions_of_bonding": 3, "is_polar": false, "nearest_neighbours_Å": {"Y–O": 2.14, "Ba–O": 2.49, "Y–Br": 3.24}, "neighbours": {"Ba1": "9 O (1 at 2.49, 4 at 3.09 and 4 at 3.14 Å)", "Ba2": "4 O at 2.76 Å and 5 Br (4 at 3.37 and 1 at 3.61 Å)", "Y": "5 O (1 at 2.14 and 4 at 2.23 Å) and 1 Br at 3.24 Å [YO₅Br octahedron, uneven bonds, angles 81 to 99°]", "O1": "1 Y at 2.14 Å and 5 Ba (1 at 2.49 and 4 at 3.14 Å)", "O2": "2 Y at 2.23 Å (163° apart) and 4 Ba (2 at 2.76 and 2 at 3.09 Å)", "Br": "1 Y at 3.24 Å and 5 Ba (4 at 3.37 and 1 at 3.61 Å)"}, "shortest_distances_of_other_pairs_Å": {"Ba–Y": 3.62, "Ba–Ba": 3.81}, "lowest_mixture_of_other_formulas": [{"formula": "BaY2O4", "space_group": "Pnma", "share_of_atoms": 0.5, "formation_energy_eV_per_atom": -3.585, "structure_is_from": "the Materials Project"}, {"formula": "Ba2OBr2", "space_group": "Ibam", "share_of_atoms": 0.357, "formation_energy_eV_per_atom": -2.729, "structure_is_from": "the Materials Project"}, {"formula": "BaO", "space_group": "Fm-3m", "share_of_atoms": 0.143, "formation_energy_eV_per_atom": -2.759, "structure_is_from": "the Materials Project"}], "energy_above_that_mixture_meV_per_atom": -6}, "structure": {"origin_choice": 2, "cell": {"a": 4.42, "c": 15.29}, "sites": [["Ba", "2c", 0.25, 0.25, 0.092], ["Ba", "2c", 0.25, 0.25, 0.3411], ["Y", "2c", 0.25, 0.25, 0.7888], ["O", "2c", 0.25, 0.25, 0.9289], ["O", "4f", 0.75, 0.25, 0.233], ["Br", "2c", 0.25, 0.25, 0.5769]], "relaxed_in": "r²SCAN", "before_relaxation": {"source": "a guess, made by putting other elements into another crystal's structure, and relaxing or resizing it with learned potentials", "space_group": "P4/nmm", "origin_choice": 2, "cell": {"a": 4.42, "c": 15.297}, "sites": [["Ba", "2c", 0.25, 0.25, 0.0916], ["Ba", "2c", 0.25, 0.25, 0.3424], ["Y", "2c", 0.25, 0.25, 0.789], ["O", "2c", 0.25, 0.25, 0.929], ["O", "4f", 0.75, 0.25, 0.2334], ["Br", "2c", 0.25, 0.25, 0.5764]]}}, "notes_on_the_results": {"notes": ["Through its 9 O, Ba1 shares faces with 5 Ba and 4 Y, edges with 4 Ba, and corners with 8 Ba and 1 Y. Through its 4 O and 5 Br, Ba2 shares faces with 5 Ba and 4 Y, edges with 4 Ba, and corners with 8 Ba and 1 Y. Through its 5 O and 1 Br, Y shares faces with 8 Ba, and corners with 2 Ba and 4 Y (Y–O–Y 163°).", "The formation energy is relative to bcc Ba, hcp Y (ferromagnetic in r²SCAN, unlike the real metal; the moments lower that metal by about 40 meV per Y atom), O₂ molecules and solid Br₂.", "The relaxed crystal is itself among the listed phases, one built by analogy with a form of Ba₂YO₃Cl.", "No moments survive from a start with parallel spins.", "The band gap is direct, at Γ."]}, "run_times": {"relaxation_and_ground_state": ["The learned potential PET-MAD, first guess at the structure, which DFT may not use (14 atoms): 10 s on 4 vCPUs (Intel Xeon).", "r²SCAN single point, 2 runs (14 atoms): 11 s (32 k-points, spin-polarised) and 13 s (144 k-points) on 4 vCPUs (Intel Xeon).", "r²SCAN relaxation (14 atoms, 32 k-points, 6 steps): 13 s on 4 vCPUs (Intel Xeon).", "r²SCAN single point with band energies, 2 runs (14 atoms, 32 k-points): 7 s (bands at 3 k-points) and 31 s (bands at 42 k-points) on 4 vCPUs (Intel Xeon).", "Together these used 5.7 vCPU-minutes."]}}